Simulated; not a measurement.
{"defect": "a vacancy of Ga", "place": "3.5 Å into the GaN from interface 1, the Ga face, (0001), of GaN under HfO₂", "stack": "HfO₂ on GaN(0001)", "series": ["the Ga vacancy in a stack of HfO₂ on GaN(0001), by its depth at interface 1, the Ga face, (0001), of GaN under HfO₂"], "model": "The clean cell has 263 atoms and is 11.5 × 11.5 Å in the plane. It repeats 13 Å of GaN and 10 Å of amorphous HfO₂, with no vacuum. The cell is a periodic stack of 13 Å of GaN(0001), at its own r²SCAN lattice in the plane, and 10 Å of amorphous HfO₂, of about 9.7 g/cm³. The channel's two faces have 14 Ga–O, 12 N–Hf, 3 N–H and 1 Ga–H bonds. The film has just enough oxygen to close every shell. The learned potentials NEP89 and PET-MAD melted the film and cooled it over about 110 ps, with restraints that kept the faces' chosen bonds, the layers and a small dipole, and kept it from crystallising. It was chosen from several such quenches for a clean gap and a weak field in the channel, in r²SCAN. r²SCAN made and undid 12 defects in it, to let it settle, and relaxed its atoms and its period. A real interface has many local structures, and this is only one model.", "method": "Plane-wave PAW DFT in our DFT code, with waves that fade out about a cutoff of 510 eV and end at 561, the one k-point (¼, ¼, ¼) and 0.01 eV of Gaussian smearing. The meta-GGA r²SCAN and the screened hybrid HSE06 each relaxed all the atoms, at a fixed lattice. The learned potential PET-MAD, which knows no charge, relaxed 84 starts near this site and proposed 32 forms. Rough neutral single points, and then the relaxed states' orbitals, suggested which charges could be stable with the Fermi level between about -0.2 and 3.5 eV on HSE06's scale below. No charge past ±4 was tried, nor past ±2 in a cell that differs from the clean one only by an O atom or an added H. r²SCAN relaxed the likeliest forms, and some that were built by rule, with the charge +4, +3, +2, +1, 0, −1, −2 or −3. In each charge that it held, it also relaxed any new form among the lowest two that another learned potential found from those forms and 32 or more distortions. That search had two rounds, whose starts and forms are counted together, repeats included. The second had more and other distortions, and handed up to twice as many forms to r²SCAN. In the end, in the model of the images, one Gaussian and its dipole were replaced, unless that gave a lower energy, by three Gaussian charges of either sign, at the defect's centre and 4 Å above and below it, which add up to its own and are fitted to the far atoms' potential. The forms were then ranked again. HSE06 relaxed the lowest of them and further starts, with the charge +4, +3, +2, +1, 0, −1, −2 or −3. Each charge's lowest state was then solved again, in every functional, with a free spin and a search for lower electronic states. A charge counts only if it stays at the defect. Its periodic images are removed by this study's own solution of Komsa and Pasquarello's model, with a Gaussian charge and a fitted dipole between layers of calculated permittivity, lined up at the far atoms. As a check, HSE06 relaxed each state again in a cell of twice the area, without that search. A layer's band edges are calculated apart, in the same functional on a k-mesh, and lined up by the potential at its inner atoms. They are the bulk material's, and lack a thin layer's confinement, though a monolayer's are those of the lone sheet. A crystal's have r²SCAN's shift from spin–orbit coupling, which nothing else has, and a glass's lie in the tails of its bands. No energy has vibrations or temperature.", "known_errors": "Against 10 measured levels of dangling bonds at Si and SiC under SiO₂, HSE06 was 0.58 eV off on average (28% of the gap). That failed our check, as it did no better between like cases than predicting no change. On Si its +1/0 levels were on average 0.31 eV too low (28%), and its 0/−1 levels 0.13 eV too high (12%). On SiC those of a C adatom over a second-layer C, which may not be the measured centre, were 2.01 eV too high (62%). On the hollow site, which was tried afterwards, its +1/0 level was 0.43 eV too low (13%), and its 0/−1 level 0.92 eV too high (28%). Against 46 measured levels of main-group defects in bulk crystals, placed in the middle of such stacks' channels, HSE06 gave a value for 43, and was 0.13 eV off on average (7% of the gap). That missed our marks, but beat predicting no change between like cases. Against 24 measured levels of transition metals placed likewise, HSE06 was 0.18 eV off on average (13% of the gap). That passed our check. Against 9 measured levels in insulators, which are less surely assigned, HSE06 gave a value for 7, and was 0.54 eV off on average (8% of the insulator's calculated gap), mostly too low. That missed our marks, but beat predicting no change between like cases. Against 36 measured valence offsets at insulators, HSE06 was 0.73 eV off on average (36% of their size), mostly too low. That missed our marks, but beat predicting no change between like cases. HSE06's isotropic hyperfine couplings were a median of 22% from 9 measured ones. That missed our marks, but beat predicting no change between like cases. This stack's HSE06 barrier for holes from GaN into amorphous HfO₂, at its (0001) face, is 0.45 eV (75%) over the median of 5 laboratories' measurements, which span 1.1 eV. This stack's HSE06 barrier for holes from GaN into amorphous HfO₂, at its (000-1) face, is 0.71 eV (51%) under one laboratory's measurement. A 4×4 k-mesh moved r²SCAN's formation energies of seven defects by up to 0.03 eV (about 1%) in a stack on Si that is 12 Å wide, and a Si vacancy's by 0.18 eV (about 5%) in one of 11 Å. The search for forms had one round unless the method says two, and it can miss a lower one, above all in a glass. After one round, a harder search put some charge over 0.1 eV lower in r²SCAN in 18 of 70 random defects, by 0.55 eV on average (19% of those formation energies) and up to 1.3. After two, a third round did so in 8 of 50 others, by 0.47 eV on average (23% of those formation energies) and up to 1.0. A state with fewer than two unpaired electrons had our DFT code's light search for lower electronic states, and its standard one lowered none of 180 such states. In 139 defects, VASP's r²SCAN levels on the same structures differed by 0.02 eV on average (0.8% of the first layer's HSE06 gap).", "notes": ["In r²SCAN the search found a lower electronic state for charge +1, whose energy is given without a relaxation of its own.", "In HSE06's charge +4, +3 and +2 a neighbouring N has moved into the vacant site and left its own, which makes another defect. So a level between such a charge and another joins two different defects.", "In HSE06 these atoms have left their sites in the clean stack, by up to 3.1 Å: in charge +4, +3, +2 and +1, N124 and O153. The energies and levels of such a charge include that rearrangement.", "In HSE06's charge +4, +3, +2 and +1 the stack has rebonded well beyond the defect, and an atom over 5 Å away has moved by over 1 Å. Its energy and levels include that rearrangement.", "HSE06's charge 0 has opposed spins, and is a broken-symmetry state."], "conventions": "Edges, levels and orbitals count from each functional's own valence edge of GaN, where that layer comes nearest to the defect. A formation energy has the Fermi level there, and exchanges atoms with α-Ga. A solid element has its r²SCAN structure, a dense k-mesh, and no spin unless it's Cr, Mn, Fe, Co or Ni. A hybrid's energy for a metal is a doubtful zero, as the program often warned there of an unstable state, and its search lowered Co and Ni by 0.1 to 0.3 eV an atom. Atoms keep their numbers in the clean stack. The near atoms' places count from the defect's centre, with z across the layers. Each is at its periodic image nearest that, so a bond may cross the cell's edge. An IAO charge is an atom's charge in our DFT code's intrinsic atomic orbitals. A distortion includes any shift of whole layers against each other, which so small a cell can exaggerate.", "the_site_in_the_clean_stack_in_HSE06": {"atoms": [{"atom": "Ga109", "bonds_angstrom": ["N 1.940", "N 1.941", "N 1.945", "N 1.983"], "bond_angles_degrees": [108.5, 108.6, 109.7, 109.8, 110.0, 110.2], "iao_charge": 0.85}], "distances_between_its_neighbours_angstrom": [3.18, 3.18, 3.18, 3.18, 3.19, 3.21]}, "band_edges_eV": {"HSE06": {"GaN": {"valence": 0.0, "conduction": 3.21}, "amorphous HfO₂": {"valence": -1.09, "conduction": 4.47}}, "HISS": {"GaN": {"valence": 0.0, "conduction": 4.06}, "amorphous HfO₂": {"valence": -1.27, "conduction": 5.08}}, "TASK": {"GaN": {"valence": 0.0, "conduction": 3.11}, "amorphous HfO₂": {"valence": -0.96, "conduction": 4.36}}, "r²SCAN": {"GaN": {"valence": 0.0, "conduction": 2.36}, "amorphous HfO₂": {"valence": -0.88, "conduction": 3.57}}, "G₀W₀ from HSE06, in the bulk crystal, on HSE06's scale, with no like correction to the defect's levels": {"known_error": "G₀W₀'s edges aren't shown to be better than the hybrids'. It has no vertex terms or vibrations, its gap of Si is 1.41 eV, or 26% over the 1.12 measured at room temperature, and a start from r²SCAN made seven crystals' gaps 6 to 15% narrower.", "GaN": {"valence": -0.8, "conduction": 3.11}}}, "lowest held charges as the Fermi level rises through the gap of GaN": {"HSE06": ["+4", "+3", "+2", "−2", "−3"], "HISS": ["+4", "+3", "+2", "−1", "−2", "−3"], "TASK": ["+3", "+2", "−2", "−3"], "r²SCAN": ["+3", "+2", "−1", "−2", "−3"]}, "charge_transition_levels": [{"charges": "+4/+3", "eV": {"HSE06": 0.13, "HISS": 0.51, "TASK": -0.3, "r²SCAN": -0.35}, "against GaN": {"in the gap": ["HSE06", "HISS"], "under the valence edge": ["TASK", "r²SCAN"]}, "in_HSE06": {"both_charges_can_be_the_lowest": true, "mass_weighted_distortion_angstrom_root_u": 3.2, "from the edges of GaN, eV": {"over_valence": 0.13, "under_conduction": 3.08}, "from the edges of amorphous HfO₂, eV": {"over_valence": 1.21, "under_conduction": 4.34}, "at the fixed atoms of charge +4": {"vertical_level_eV": 1.42, "relaxation_energy_eV": 1.29}, "eV in a cell of twice the area": 0.12}}, {"charges": "+3/+2", "eV": {"HSE06": 1.25, "HISS": 1.54, "TASK": 0.77, "r²SCAN": 0.69}, "against GaN": {"in the gap": ["HSE06", "HISS", "TASK", "r²SCAN"]}, "in_HSE06": {"both_charges_can_be_the_lowest": true, "mass_weighted_distortion_angstrom_root_u": 2.9, "from the edges of GaN, eV": {"over_valence": 1.25, "under_conduction": 1.96}, "from the edges of amorphous HfO₂, eV": {"over_valence": 2.34, "under_conduction": 3.22}, "at the fixed atoms of charge +3": {"vertical_level_eV": 2.31, "relaxation_energy_eV": 1.06}, "at the fixed atoms of charge +2": {"vertical_level_eV": 0.19, "relaxation_energy_eV": 1.06}, "eV in a cell of twice the area": 1.22}}, {"charges": "+2/+1", "eV": {"HSE06": 2.27, "HISS": 2.52, "TASK": 1.6, "r²SCAN": 1.64}, "against GaN": {"in the gap": ["HSE06", "HISS", "TASK", "r²SCAN"]}, "in_HSE06": {"both_charges_can_be_the_lowest": false, "mass_weighted_distortion_angstrom_root_u": 9.0, "note": "The two charges differ in their bonds, so the distortion and any relaxation energy include that rebonding, which may have a barrier.", "from the edges of GaN, eV": {"over_valence": 2.27, "under_conduction": 0.94}, "from the edges of amorphous HfO₂, eV": {"over_valence": 3.35, "under_conduction": 2.2}, "at the fixed atoms of charge +2": {"vertical_level_eV": 3.41, "relaxation_energy_eV": 1.14}, "at the fixed atoms of charge +1": {"vertical_level_eV": 0.49, "relaxation_energy_eV": 1.78}, "eV in a cell of twice the area": 2.41}}, {"charges": "+2/−1", "eV": {"HSE06": 1.68, "HISS": 1.93, "TASK": 1.04, "r²SCAN": 0.98}, "against GaN": {"in the gap": ["HSE06", "HISS", "TASK", "r²SCAN"]}}, {"charges": "+2/−2", "eV": {"HSE06": 1.65, "HISS": 1.95, "TASK": 1.03, "r²SCAN": 1.0}, "against GaN": {"in the gap": ["HSE06", "HISS", "TASK", "r²SCAN"]}, "in_HSE06": {"both_charges_can_be_the_lowest": true, "mass_weighted_distortion_angstrom_root_u": 25.7, "note": "The two charges differ in their bonds, so the distortion and any relaxation energy include that rebonding, which may have a barrier.", "from the edges of GaN, eV": {"over_valence": 1.65, "under_conduction": 1.56}, "from the edges of amorphous HfO₂, eV": {"over_valence": 2.74, "under_conduction": 2.82}, "eV in a cell of twice the area": 1.68}}, {"charges": "+1/0", "eV": {"HSE06": 1.78, "HISS": 1.72, "TASK": 1.11, "r²SCAN": 0.89}, "against GaN": {"in the gap": ["HSE06", "HISS", "TASK", "r²SCAN"]}, "in_HSE06": {"both_charges_can_be_the_lowest": false, "mass_weighted_distortion_angstrom_root_u": 26.4, "note": "The two charges differ in their bonds, so the distortion and any relaxation energy include that rebonding, which may have a barrier.", "from the edges of GaN, eV": {"over_valence": 1.78, "under_conduction": 1.43}, "from the edges of amorphous HfO₂, eV": {"over_valence": 2.86, "under_conduction": 2.69}, "at the fixed atoms of charge +1": {"vertical_level_eV": 3.32, "relaxation_energy_eV": 1.54}, "eV in a cell of twice the area": 1.74}}, {"charges": "0/−1", "eV": {"HSE06": 1.0, "HISS": 1.54, "TASK": 0.41, "r²SCAN": 0.42}, "against GaN": {"in the gap": ["HSE06", "HISS", "TASK", "r²SCAN"]}, "in_HSE06": {"both_charges_can_be_the_lowest": false, "mass_weighted_distortion_angstrom_root_u": 2.2, "from the edges of GaN, eV": {"over_valence": 1.0, "under_conduction": 2.21}, "from the edges of amorphous HfO₂, eV": {"over_valence": 2.09, "under_conduction": 3.46}, "at the fixed atoms of charge 0": {"vertical_level_eV": 1.53, "relaxation_energy_eV": 0.53}, "at the fixed atoms of charge −1": {"vertical_level_eV": 0.35, "relaxation_energy_eV": 0.65}, "eV in a cell of twice the area": 1.02}}, {"charges": "−1/−2", "eV": {"HSE06": 1.54, "HISS": 2.02, "TASK": 0.99, "r²SCAN": 1.07}, "against GaN": {"in the gap": ["HSE06", "HISS", "TASK", "r²SCAN"]}, "in_HSE06": {"both_charges_can_be_the_lowest": false, "mass_weighted_distortion_angstrom_root_u": 2.1, "from the edges of GaN, eV": {"over_valence": 1.54, "under_conduction": 1.67}, "from the edges of amorphous HfO₂, eV": {"over_valence": 2.63, "under_conduction": 2.92}, "at the fixed atoms of charge −1": {"vertical_level_eV": 2.21, "relaxation_energy_eV": 0.67}, "at the fixed atoms of charge −2": {"vertical_level_eV": 0.98, "relaxation_energy_eV": 0.56}, "eV in a cell of twice the area": 1.57}}, {"charges": "−2/−3", "eV": {"HSE06": 2.01, "HISS": 2.49, "TASK": 1.49, "r²SCAN": 1.54}, "against GaN": {"in the gap": ["HSE06", "HISS", "TASK", "r²SCAN"]}, "in_HSE06": {"both_charges_can_be_the_lowest": true, "mass_weighted_distortion_angstrom_root_u": 2.0, "from the edges of GaN, eV": {"over_valence": 2.01, "under_conduction": 1.2}, "from the edges of amorphous HfO₂, eV": {"over_valence": 3.1, "under_conduction": 2.46}, "at the fixed atoms of charge −2": {"vertical_level_eV": 2.73, "relaxation_energy_eV": 0.73}, "at the fixed atoms of charge −3": {"vertical_level_eV": 1.43, "relaxation_energy_eV": 0.58}, "eV in a cell of twice the area": 1.96}}], "U = E(q+1) + E(q−1) − 2E(q), in eV, by q": {"+3": {"HSE06": 1.12, "HISS": 1.04, "TASK": 1.07, "r²SCAN": 1.04}, "+2": {"HSE06": 1.02, "HISS": 0.98, "TASK": 0.84, "r²SCAN": 0.95}, "+1": {"HSE06": -0.49, "HISS": -0.8, "TASK": -0.49, "r²SCAN": -0.75}, "0": {"HSE06": -0.77, "HISS": -0.18, "TASK": -0.7, "r²SCAN": -0.47}, "−1": {"HSE06": 0.54, "HISS": 0.49, "TASK": 0.58, "r²SCAN": 0.66}, "−2": {"HSE06": 0.47, "HISS": 0.47, "TASK": 0.5, "r²SCAN": 0.47}}, "charge_states": [{"charge": "+4", "formation_energy_eV": {"HSE06": 2.05, "HISS": 1.21, "r²SCAN": 4.36}, "in_HSE06": {"net_spin_moment_mu_B": 1, "atoms": [{"atom": "N94", "bonds_angstrom": {"N97": 1.216, "Ga79": 2.21, "Ga110": 2.225}, "bond_angles_degrees": [104.2, 107.5, 122.7], "iao_charge": -0.32, "iao_charge_in_the_clean_stack": -0.86}, {"atom": "N97", "bonds_angstrom": {"N94": 1.216, "N124": 1.286}, "bond_angles_degrees": [137.7], "iao_charge": 0.26, "iao_charge_in_the_clean_stack": -0.85}, {"atom": "N93", "bonds_angstrom": {"Ga108": 1.922, "Ga118": 1.923, "Ga78": 2.049, "Ga138": 2.203}, "bond_angles_degrees": [80.6, 81.4, 101.5, 103.2, 121.0, 172.8], "iao_charge": -0.9, "iao_charge_in_the_clean_stack": -0.85}, {"atom": "N124", "bonds_angstrom": {"N97": 1.286, "Ga82": 2.106, "Ga114": 2.17, "Ga113": 2.185}, "bond_angles_degrees": [97.5, 101.7, 105.2, 108.6, 115.5, 125.9], "iao_charge": -0.43, "iao_charge_in_the_clean_stack": -0.87}, {"atom": "Ga82", "bonds_angstrom": {"N68": 1.899, "N69": 1.903, "N64": 1.905, "N124": 2.106}, "bond_angles_degrees": [97.9, 104.7, 107.3, 112.7, 114.1, 117.8], "iao_charge": 0.87, "iao_charge_in_the_clean_stack": 0.86}, {"atom": "Ga119", "bonds_angstrom": {"N104": 1.874, "N105": 1.885, "N134": 1.895}, "bond_angles_degrees": [112.9, 117.6, 120.0], "iao_charge": 0.91, "iao_charge_in_the_clean_stack": 0.85}, {"atom": "Ga113", "bonds_angstrom": {"N96": 1.899, "N128": 1.921, "N101": 1.947, "N124": 2.185}, "bond_angles_degrees": [107.0, 107.3, 107.7, 109.8, 110.9, 113.8], "iao_charge": 0.89, "iao_charge_in_the_clean_stack": 0.85}, {"atom": "Ga114", "bonds_angstrom": {"N102": 1.886, "N98": 1.901, "N129": 1.915, "N124": 2.17}, "bond_angles_degrees": [98.2, 104.4, 109.8, 112.7, 113.7, 116.0], "iao_charge": 0.88, "iao_charge_in_the_clean_stack": 0.85}], "distances_across_the_defect_angstrom": {"N94–N97": 1.22, "N97–N124": 1.29, "N94–N124": 2.33, "N97–N93": 2.7, "N94–N93": 3.06, "N93–N124": 3.2}, "new_bonds_angstrom": {"Ga82–N124": 2.11, "N93–Ga138": 2.2, "N94–N97": 1.22, "N97–N124": 1.29, "Ga113–N124": 2.19, "Ga114–N124": 2.17, "Ga139–O153": 1.97, "Ga142–O153": 1.98, "O164–Hf228": 2.49, "Hf184–O186": 2.69, "O193–Hf222": 2.12, "Hf222–O234": 2.31, "Hf222–O239": 2.3, "Hf228–O247": 2.57}, "broken_bonds_angstrom": {"Ga82–N97": 2.9, "N94–Ga119": 2.83, "N97–Ga113": 3.12, "N97–Ga114": 2.66, "N124–Ga138": 3.95, "N124–Ga139": 4.54, "N124–Ga142": 3.38, "O152–Hf222": 3.71, "O153–Hf222": 5.26, "Hf178–O186": 3.11, "Hf184–O235": 3.1, "Hf226–O233": 3.15, "O240–Hf263": 3.15}, "largest_move_of_a_host_atom_angstrom": {"within 5 Å": 3.14, "beyond": 1.14}, "hirshfeld_spins": {"N97": 0.34, "N94": 0.28, "N124": 0.14}, "hyperfine_couplings_MHz": [{"atom": "N97", "isotope": "N-14", "isotropic": 100.3, "principal_values": [79.8, 82.1, 139.0]}, {"atom": "N94", "isotope": "N-14", "isotropic": 23.9, "principal_values": [6.5, 7.5, 57.7]}, {"atom": "Ga79", "isotope": "Ga-69", "isotropic": -39.6, "principal_values": [-54.3, -54.2, -10.3]}, {"atom": "N124", "isotope": "N-14", "isotropic": 18.2, "principal_values": [8.0, 10.0, 36.6]}], "localised_orbitals": [{"eV": 1.21, "spin": "down", "filling": 0.0, "share_on_the_near_atoms": 0.83, "largest_shares": {"N97": 0.29, "N94": 0.24, "N124": 0.12, "Ga79": 0.05}}, {"eV": 1.86, "spin": "up", "filling": 0.0, "share_on_the_near_atoms": 0.82, "largest_shares": {"N97": 0.32, "N94": 0.2, "N124": 0.13, "Ga110": 0.06}}, {"eV": 2.11, "spin": "down", "filling": 0.0, "share_on_the_near_atoms": 0.8, "largest_shares": {"N97": 0.32, "N94": 0.19, "N124": 0.12, "Ga110": 0.07}}], "included_correction_for_periodic_images_eV": 1.35, "near_atoms_angstrom": {"N97": [0.29, 0.66, -0.28], "N94": [-0.76, 1.13, -0.67], "N124": [1.49, 0.54, -0.71], "N93": [-0.54, -1.91, -0.4], "Ga138": [-0.52, -1.76, 1.8], "Ga78": [-0.49, -1.8, -2.45], "Ga113": [3.0, -0.85, 0.05], "Ga142": [1.74, 0.53, 2.66], "N64": [-0.04, -0.07, -3.25], "Ga108": [0.88, -3.15, -0.04], "Ga114": [2.23, 2.44, 0.05], "Ga139": [-1.46, 1.36, 2.64], "Ga82": [1.72, 0.52, -2.8], "Ga79": [-1.3, 1.26, -2.81], "Ga118": [-2.38, -2.36, -0.03], "Ga110": [-0.84, 3.24, 0.04], "Ga119": [-3.41, 0.63, 0.21], "N128": [2.94, -0.79, 1.97], "N129": [2.15, 2.26, 1.95], "N96": [2.59, -2.56, -0.67], "N98": [0.89, 3.56, -0.68], "N104": [-3.63, -1.03, -0.64], "N134": [-3.16, 0.7, 2.08], "N68": [3.05, -0.77, -3.21], "N69": [2.2, 2.31, -3.25], "N101": [4.72, -0.25, -0.61], "N102": [3.94, 2.79, -0.67], "N105": [-4.42, 2.0, -0.6]}}, "change of HSE06's formation energy in a cell of twice the area, eV": -0.09, "higher_forms_without_the_electronic_search": {"HSE06": [{"eV_higher": 0.17, "net_spin_moment_mu_B": 1, "new_bonds_angstrom": {"Ga82–N124": 2.22, "N94–N97": 1.29, "N97–N124": 1.31, "Ga113–N124": 2.22, "Ga114–N124": 2.14, "Ga139–O153": 2.01, "Ga142–O153": 2.02, "O164–Hf228": 2.48, "Hf184–O186": 2.72, "O193–Hf222": 2.11, "Hf222–O234": 2.29, "Hf222–O239": 2.29, "Hf228–O247": 2.55}, "broken_bonds_angstrom": {"Ga82–N97": 3.0, "N94–Ga119": 2.37, "N97–Ga113": 3.13, "N97–Ga114": 2.96, "N124–Ga138": 4.1, "N124–Ga139": 4.39, "N124–Ga142": 3.32, "O152–Hf222": 3.72, "O153–Hf222": 5.13, "Hf178–O186": 3.09, "Hf184–O235": 3.16, "Hf226–O233": 3.17, "O240–Hf263": 3.12}}], "r²SCAN": [{"eV_higher": 0.07, "net_spin_moment_mu_B": 1, "new_bonds_angstrom": {"N97–N124": 1.13, "Ga139–O153": 2.03, "Ga142–O153": 2.01, "O164–Hf228": 2.5, "O176–Hf221": 2.28, "Hf184–O186": 2.38, "O193–Hf222": 2.11, "Hf222–O234": 2.27, "Hf222–O239": 2.38, "Hf228–O247": 2.4}, "broken_bonds_angstrom": {"Ga82–N97": 2.73, "N97–Ga114": 2.39, "N124–Ga138": 3.14, "N124–Ga139": 3.48, "N124–Ga142": 3.14, "O152–Hf222": 3.7, "O153–Hf222": 5.12, "O176–Hf238": 2.98, "Hf178–O186": 3.32, "Hf184–O235": 3.16, "Hf226–O233": 3.24, "O240–Hf263": 3.14}}, {"eV_higher": 1.5, "net_spin_moment_mu_B": 1, "new_bonds_angstrom": {"N94–N97": 1.43, "N97–N124": 1.24, "Ga142–O153": 2.1, "O164–Hf228": 2.46, "O193–Hf222": 2.12, "Hf222–O234": 2.28, "Hf222–O239": 2.29, "Hf228–O247": 2.48}, "broken_bonds_angstrom": {"Ga82–N97": 3.64, "N97–Ga113": 3.79, "N97–Ga114": 3.02, "N124–Ga138": 3.01, "O152–Hf222": 3.73, "O153–Hf222": 4.28, "Hf178–O186": 3.1, "Hf184–O235": 3.24, "Hf226–O233": 3.25, "O240–Hf263": 3.1}}, {"eV_higher": 2.27, "net_spin_moment_mu_B": 1, "new_bonds_angstrom": {"N93–N94": 1.5, "N94–N97": 1.47, "N94–N124": 1.36, "Ga142–O153": 2.11, "O164–Hf228": 2.61, "O193–Hf222": 2.13, "Hf222–O234": 2.3, "Hf222–O239": 2.31, "Hf228–O247": 2.51}, "broken_bonds_angstrom": {"Ga79–N94": 3.76, "N94–Ga110": 3.84, "N94–Ga119": 3.86, "O152–Hf222": 3.68, "O153–Hf222": 3.87, "Hf178–O186": 2.96, "Hf184–O235": 3.06, "Hf226–O233": 3.29, "O240–Hf263": 3.0}}, {"eV_higher": 3.12, "net_spin_moment_mu_B": 1, "new_bonds_angstrom": {"N94–N97": 1.14}, "broken_bonds_angstrom": {"Ga79–N94": 3.31, "Ga82–N97": 2.84, "N94–Ga110": 3.39, "N94–Ga119": 3.82, "N97–Ga114": 2.39}}, {"eV_higher": 3.18, "net_spin_moment_mu_B": 1, "new_bonds_angstrom": {"N94–N97": 1.13}, "broken_bonds_angstrom": {"Ga79–N94": 2.75, "Ga82–N97": 3.4, "N94–Ga110": 2.4, "N94–Ga119": 2.39, "N97–Ga113": 3.73, "N97–Ga114": 3.36}}]}}, {"charge": "+3", "formation_energy_eV": {"HSE06": 2.17, "HISS": 1.71, "r²SCAN": 4.0}, "in_HSE06": {"net_spin_moment_mu_B": 0, "atoms": [{"atom": "N94", "bonds_angstrom": {"N97": 1.307, "Ga79": 2.046, "Ga110": 2.122}, "bond_angles_degrees": [100.3, 106.1, 127.4], "iao_charge": -0.44, "iao_charge_in_the_clean_stack": -0.86}, {"atom": "N97", "bonds_angstrom": {"N94": 1.307, "N124": 1.337}, "bond_angles_degrees": [123.5], "iao_charge": 0.1, "iao_charge_in_the_clean_stack": -0.85}, {"atom": "N93", "bonds_angstrom": {"Ga118": 1.917, "Ga108": 1.917, "Ga78": 2.054, "Ga138": 2.201}, "bond_angles_degrees": [81.1, 81.7, 101.6, 103.3, 121.4, 171.6], "iao_charge": -0.89, "iao_charge_in_the_clean_stack": -0.85}, {"atom": "N124", "bonds_angstrom": {"N97": 1.337, "Ga82": 2.036, "Ga114": 2.136, "Ga113": 2.209}, "bond_angles_degrees": [96.7, 97.7, 102.5, 107.8, 121.6, 125.7], "iao_charge": -0.46, "iao_charge_in_the_clean_stack": -0.87}, {"atom": "Ga82", "bonds_angstrom": {"N64": 1.908, "N69": 1.921, "N68": 1.926, "N124": 2.036}, "bond_angles_degrees": [99.5, 107.0, 110.5, 110.7, 110.9, 117.6], "iao_charge": 0.85, "iao_charge_in_the_clean_stack": 0.86}, {"atom": "Ga119", "bonds_angstrom": {"N104": 1.9, "N105": 1.92, "N134": 1.924}, "bond_angles_degrees": [108.8, 113.1, 116.0], "iao_charge": 0.88, "iao_charge_in_the_clean_stack": 0.85}, {"atom": "Ga113", "bonds_angstrom": {"N96": 1.911, "N128": 1.932, "N101": 1.964, "N124": 2.209}, "bond_angles_degrees": [107.9, 108.1, 108.8, 109.4, 110.6, 112.1], "iao_charge": 0.88, "iao_charge_in_the_clean_stack": 0.85}, {"atom": "Ga114", "bonds_angstrom": {"N102": 1.904, "N98": 1.906, "N129": 1.927, "N124": 2.136}, "bond_angles_degrees": [97.2, 106.3, 111.7, 113.0, 113.4, 114.0], "iao_charge": 0.87, "iao_charge_in_the_clean_stack": 0.85}], "distances_across_the_defect_angstrom": {"N94–N97": 1.31, "N97–N124": 1.34, "N94–N124": 2.33, "N97–N93": 2.72, "N94–N93": 3.1, "N93–N124": 3.16}, "new_bonds_angstrom": {"Ga82–N124": 2.04, "N93–Ga138": 2.2, "N94–N97": 1.31, "N97–N124": 1.34, "Ga113–N124": 2.21, "Ga114–N124": 2.14, "Ga139–O153": 1.99, "Ga142–O153": 1.99, "O164–Hf228": 2.49, "Hf184–O186": 2.69, "O193–Hf222": 2.12, "Hf222–O234": 2.31, "Hf222–O239": 2.3, "Hf228–O247": 2.59}, "broken_bonds_angstrom": {"Ga82–N97": 3.02, "N94–Ga119": 2.51, "N97–Ga113": 3.12, "N97–Ga114": 2.65, "N124–Ga138": 3.9, "N124–Ga139": 4.46, "N124–Ga142": 3.39, "O152–Hf222": 3.71, "O153–Hf222": 5.14, "Hf178–O186": 3.1, "Hf184–O235": 3.09, "Hf226–O233": 3.15, "O240–Hf263": 3.15}, "largest_move_of_a_host_atom_angstrom": {"within 5 Å": 3.09, "beyond": 1.14}, "localised_orbitals": [{"eV": -0.58, "spin": "both", "filling": 1.0, "share_on_the_near_atoms": 0.41, "largest_shares": {"N97": 0.11, "N94": 0.1, "N124": 0.07, "N64": 0.05}}, {"eV": 2.16, "spin": "both", "filling": 0.0, "share_on_the_near_atoms": 0.85, "largest_shares": {"N97": 0.38, "N94": 0.16, "N124": 0.13}}], "included_correction_for_periodic_images_eV": 0.73, "near_atoms_angstrom": {"N97": [0.19, 0.68, -0.09], "N94": [-0.88, 1.14, -0.68], "N124": [1.37, 0.57, -0.71], "N93": [-0.55, -1.92, -0.4], "Ga138": [-0.52, -1.75, 1.79], "Ga113": [2.94, -0.8, 0.03], "Ga78": [-0.49, -1.8, -2.45], "Ga142": [1.72, 0.53, 2.66], "Ga79": [-1.27, 1.25, -2.68], "Ga82": [1.67, 0.53, -2.72], "Ga114": [2.2, 2.39, 0.04], "Ga110": [-0.85, 3.15, 0.02], "Ga108": [0.87, -3.16, -0.05], "Ga119": [-3.21, 0.66, 0.14], "N64": [-0.05, -0.09, -3.28], "Ga139": [-1.45, 1.36, 2.65], "Ga118": [-2.38, -2.37, -0.04], "N128": [2.92, -0.78, 1.97], "N129": [2.15, 2.26, 1.96], "N96": [2.58, -2.54, -0.67], "N98": [0.88, 3.56, -0.67], "N104": [-3.61, -1.02, -0.64], "N134": [-3.13, 0.7, 2.06], "N68": [3.03, -0.75, -3.19], "N69": [2.2, 2.3, -3.25], "N101": [4.71, -0.24, -0.61], "N105": [-4.39, 1.99, -0.6], "N102": [3.93, 2.77, -0.66]}}, "change of HSE06's formation energy in a cell of twice the area, eV": -0.1, "higher_forms_without_the_electronic_search": {"HSE06": [{"eV_higher": 0.32, "net_spin_moment_mu_B": 0, "new_bonds_angstrom": {"N93–Ga138": 2.23, "N94–N124": 1.13, "Ga139–O153": 1.99, "Ga142–O153": 2.02, "O164–Hf228": 2.5, "O176–Hf221": 2.28, "Hf184–O186": 2.4, "O193–Hf222": 2.11, "Hf222–O234": 2.3, "Hf222–O239": 2.38, "Hf228–O247": 2.51}, "broken_bonds_angstrom": {"N94–Ga110": 2.48, "N94–Ga119": 2.54, "N124–Ga138": 2.97, "N124–Ga139": 2.96, "N124–Ga142": 3.41, "O152–Hf222": 3.7, "O153–Hf222": 5.14, "O176–Hf238": 2.96, "Hf178–O186": 3.31, "Hf184–O235": 3.1, "Hf226–O233": 3.16, "O240–Hf263": 3.18}}], "r²SCAN": [{"eV_higher": 0.07, "net_spin_moment_mu_B": 0, "new_bonds_angstrom": {"N93–Ga138": 2.3, "N94–N124": 1.15, "Ga139–O153": 2.0, "Ga142–O153": 2.02, "O164–Hf228": 2.47, "O176–Hf221": 2.28, "Hf184–O186": 2.38, "O193–Hf222": 2.11, "Hf222–O234": 2.31, "Hf222–O239": 2.41, "Hf228–O247": 2.43}, "broken_bonds_angstrom": {"N94–Ga110": 2.4, "N94–Ga119": 2.47, "N124–Ga138": 2.97, "N124–Ga139": 2.98, "N124–Ga142": 3.41, "O152–Hf222": 3.68, "O153–Hf222": 5.11, "O176–Hf238": 2.97, "Hf178–O186": 3.32, "Hf184–O235": 3.12, "Hf226–O233": 3.22, "O240–Hf263": 3.15}}, {"eV_higher": 0.15, "net_spin_moment_mu_B": 0, "new_bonds_angstrom": {"N93–Ga138": 2.31, "N97–N124": 1.15, "Ga139–O153": 2.02, "Ga142–O153": 2.0, "O164–Hf228": 2.47, "Hf184–O186": 2.61, "O193–Hf222": 2.13, "Hf222–O234": 2.3, "Hf222–O239": 2.32, "Hf228–O247": 2.49}, "broken_bonds_angstrom": {"N97–Ga113": 2.38, "N97–Ga114": 2.4, "N124–Ga138": 2.96, "N124–Ga139": 3.46, "N124–Ga142": 2.96, "O152–Hf222": 3.7, "O153–Hf222": 5.14, "Hf178–O186": 3.16, "Hf184–O235": 3.14, "Hf226–O233": 3.21, "O240–Hf263": 3.14}}, {"eV_higher": 0.44, "net_spin_moment_mu_B": 0, "new_bonds_angstrom": {"N93–Ga138": 2.19, "N97–N124": 1.14, "Ga113–N124": 2.24, "Ga114–N124": 2.15, "Ga139–O153": 1.99, "Ga142–O153": 1.97, "O164–Hf228": 2.53, "O176–Hf221": 2.27, "Hf184–O186": 2.38, "O193–Hf222": 2.11, "Hf222–O234": 2.29, "Hf222–O239": 2.38, "Hf228–O247": 2.43}, "broken_bonds_angstrom": {"Ga82–N97": 2.71, "N97–Ga113": 2.98, "N97–Ga114": 2.98, "N124–Ga138": 3.76, "N124–Ga139": 4.31, "N124–Ga142": 2.98, "O152–Hf222": 3.68, "O153–Hf222": 5.25, "O176–Hf238": 2.98, "Hf178–O186": 3.32, "Hf184–O235": 3.11, "Hf226–O233": 3.24, "O240–Hf263": 3.16}}, {"eV_higher": 1.61, "net_spin_moment_mu_B": 0, "new_bonds_angstrom": {"N94–N97": 1.44, "N97–N124": 1.24, "Ga142–O153": 2.11, "O164–Hf228": 2.45, "O193–Hf222": 2.12, "Hf222–O234": 2.3, "Hf222–O239": 2.3, "Hf228–O247": 2.5}, "broken_bonds_angstrom": {"Ga82–N97": 3.62, "N97–Ga113": 3.78, "N97–Ga114": 2.92, "N124–Ga138": 2.97, "O152–Hf222": 3.72, "O153–Hf222": 4.29, "Hf178–O186": 3.1, "Hf184–O235": 3.2, "Hf226–O233": 3.25, "O240–Hf263": 3.11}}, {"eV_higher": 2.71, "net_spin_moment_mu_B": 0, "new_bonds_angstrom": {"N94–N97": 1.14, "N124–Hf204": 2.63}, "broken_bonds_angstrom": {"Ga79–N94": 3.37, "Ga82–N97": 2.79, "N94–Ga110": 3.38, "N94–Ga119": 3.81, "N97–Ga114": 2.38}}, {"eV_higher": 2.77, "net_spin_moment_mu_B": 0, "new_bonds_angstrom": {"N94–N97": 1.14, "N124–Hf204": 2.63}, "broken_bonds_angstrom": {"Ga79–N94": 2.64, "Ga82–N97": 3.5, "N94–Ga110": 2.38, "N94–Ga119": 2.41, "N97–Ga113": 3.74, "N97–Ga114": 3.35}}, {"eV_higher": 2.98, "net_spin_moment_mu_B": 0, "new_bonds_angstrom": {"N93–N94": 1.34, "N93–N97": 1.35, "N124–Hf204": 2.61}, "broken_bonds_angstrom": {"Ga78–N93": 3.39, "N93–Ga108": 3.71, "N93–Ga118": 3.75}}]}}, {"charge": "+2", "formation_energy_eV": {"HSE06": 3.42, "HISS": 3.26, "r²SCAN": 4.69}, "in_HSE06": {"net_spin_moment_mu_B": 1, "atoms": [{"atom": "N94", "bonds_angstrom": {"N97": 1.44, "Ga110": 1.997, "Ga79": 2.012, "Ga119": 2.192}, "bond_angles_degrees": [101.0, 101.4, 101.6, 106.7, 120.0, 123.4], "iao_charge": -0.52, "iao_charge_in_the_clean_stack": -0.86}, {"atom": "N97", "bonds_angstrom": {"N124": 1.44, "N94": 1.44}, "bond_angles_degrees": [120.3], "iao_charge": -0.07, "iao_charge_in_the_clean_stack": -0.85}, {"atom": "N93", "bonds_angstrom": {"Ga118": 1.913, "Ga108": 1.914, "Ga78": 2.029, "Ga138": 2.177}, "bond_angles_degrees": [81.8, 82.2, 102.5, 104.0, 123.2, 168.2], "iao_charge": -0.88, "iao_charge_in_the_clean_stack": -0.85}, {"atom": "N124", "bonds_angstrom": {"N97": 1.44, "Ga114": 2.005, "Ga82": 2.012, "Ga113": 2.123}, "bond_angles_degrees": [100.4, 101.2, 101.4, 108.1, 118.3, 124.6], "iao_charge": -0.52, "iao_charge_in_the_clean_stack": -0.87}, {"atom": "Ga82", "bonds_angstrom": {"N64": 1.914, "N69": 1.936, "N68": 1.942, "N124": 2.012}, "bond_angles_degrees": [102.2, 107.4, 108.5, 109.8, 113.0, 115.8], "iao_charge": 0.85, "iao_charge_in_the_clean_stack": 0.86}, {"atom": "Ga113", "bonds_angstrom": {"N96": 1.925, "N128": 1.95, "N101": 1.987, "N124": 2.123}, "bond_angles_degrees": [106.2, 107.3, 108.8, 110.7, 111.6, 112.1], "iao_charge": 0.87, "iao_charge_in_the_clean_stack": 0.85}, {"atom": "Ga114", "bonds_angstrom": {"N98": 1.918, "N102": 1.932, "N129": 1.953, "N124": 2.005}, "bond_angles_degrees": [100.6, 107.4, 110.2, 111.1, 111.1, 116.0], "iao_charge": 0.86, "iao_charge_in_the_clean_stack": 0.85}, {"atom": "Ga138", "bonds_angstrom": {"O153": 1.913, "N123": 1.922, "N133": 1.932, "N93": 2.177}, "bond_angles_degrees": [92.5, 93.5, 110.3, 111.4, 118.3, 130.1], "iao_charge": 0.95, "iao_charge_in_the_clean_stack": 0.89}], "distances_across_the_defect_angstrom": {"N97–N124": 1.44, "N94–N97": 1.44, "N94–N124": 2.5, "N97–N93": 2.68, "N94–N93": 3.19, "N93–N124": 3.24}, "new_bonds_angstrom": {"Ga82–N124": 2.01, "N93–Ga138": 2.18, "N94–N97": 1.44, "N97–N124": 1.44, "Ga113–N124": 2.12, "Ga114–N124": 2.0, "Ga139–O153": 2.0, "Ga142–O153": 2.0, "O164–Hf228": 2.5, "Hf184–O186": 2.7, "O193–Hf222": 2.12, "Hf222–O234": 2.32, "Hf222–O239": 2.3}, "broken_bonds_angstrom": {"Ga82–N97": 3.07, "N97–Ga113": 3.08, "N97–Ga114": 2.69, "N124–Ga138": 3.84, "N124–Ga139": 4.41, "N124–Ga142": 3.32, "O152–Hf222": 3.69, "O153–Hf222": 5.08, "Hf178–O186": 3.09, "Hf184–O235": 3.07, "Hf226–O233": 3.14, "O240–Hf263": 3.16}, "largest_move_of_a_host_atom_angstrom": {"within 5 Å": 3.06, "beyond": 1.13}, "hirshfeld_spins": {"N97": 0.59, "N94": 0.09, "N124": 0.09}, "hyperfine_couplings_MHz": [{"atom": "Ga114", "isotope": "Ga-69", "isotropic": 170.4, "principal_values": [158.5, 159.8, 193.0]}, {"atom": "Ga110", "isotope": "Ga-69", "isotropic": 169.1, "principal_values": [157.2, 158.6, 191.5]}, {"atom": "N97", "isotope": "N-14", "isotropic": 49.9, "principal_values": [10.4, 11.1, 128.3]}, {"atom": "N93", "isotope": "N-14", "isotropic": 8.3, "principal_values": [6.2, 6.2, 12.5]}], "localised_orbitals": [{"eV": -0.36, "spin": "down", "filling": 1.0, "share_on_the_near_atoms": 0.58, "largest_shares": {"N97": 0.16, "N94": 0.1, "N93": 0.1, "N124": 0.1}}, {"eV": 0.4, "spin": "up", "filling": 1.0, "share_on_the_near_atoms": 0.83, "largest_shares": {"N97": 0.36, "N124": 0.14, "N94": 0.14, "N93": 0.07}}, {"eV": 3.3, "spin": "down", "filling": 0.0, "share_on_the_near_atoms": 0.83, "largest_shares": {"N97": 0.47, "N94": 0.08, "N124": 0.08}}], "included_correction_for_periodic_images_eV": 0.31, "near_atoms_angstrom": {"N97": [0.12, 0.59, 0.02], "N124": [1.4, 0.6, -0.64], "N94": [-1.03, 1.19, -0.61], "N93": [-0.57, -1.96, -0.41], "Ga138": [-0.52, -1.71, 1.75], "O153": [-0.16, -0.15, 2.8], "Ga113": [2.88, -0.77, 0.02], "Ga78": [-0.5, -1.8, -2.43], "Ga119": [-3.05, 0.68, 0.08], "Ga82": [1.65, 0.52, -2.64], "Ga79": [-1.3, 1.24, -2.61], "Ga114": [2.17, 2.33, 0.02], "Ga110": [-0.86, 3.08, -0.01], "Ga142": [1.71, 0.54, 2.66], "N64": [-0.07, -0.08, -3.24], "Ga108": [0.87, -3.17, -0.04], "Ga139": [-1.44, 1.37, 2.65], "Ga118": [-2.4, -2.38, -0.04], "N128": [2.91, -0.77, 1.97], "N96": [2.58, -2.54, -0.66], "N129": [2.15, 2.27, 1.97], "N123": [0.86, -3.03, 1.96], "N98": [0.88, 3.57, -0.66], "N133": [-2.36, -2.26, 1.98], "N68": [3.01, -0.75, -3.18], "N69": [2.18, 2.29, -3.23], "N101": [4.69, -0.24, -0.6], "N102": [3.93, 2.77, -0.65]}}, "change of HSE06's formation energy in a cell of twice the area, eV": -0.13, "higher_forms_without_the_electronic_search": {"r²SCAN": [{"eV_higher": 0.42, "net_spin_moment_mu_B": 1, "new_bonds_angstrom": {"N93–N124": 1.46, "N97–N124": 1.47, "Ga139–O153": 2.05, "Ga142–O153": 2.03, "O164–Hf228": 2.5, "Hf184–O186": 2.7, "O193–Hf222": 2.13, "Hf222–O234": 2.3, "Hf222–O239": 2.32, "Hf228–O247": 2.48}, "broken_bonds_angstrom": {"N124–Ga138": 2.53, "N124–Ga139": 3.72, "N124–Ga142": 3.2, "O152–Hf222": 3.68, "O153–Hf222": 5.0, "Hf178–O186": 3.1, "Hf184–O235": 3.15, "Hf226–O233": 3.2, "O240–Hf263": 3.09}}, {"eV_higher": 0.47, "net_spin_moment_mu_B": 1, "new_bonds_angstrom": {"N93–Ga138": 2.16, "N97–N124": 1.18, "Ga113–N124": 2.13, "Ga139–O153": 2.0, "Ga142–O153": 1.98, "O164–Hf228": 2.5, "Hf184–O186": 2.63, "O193–Hf222": 2.13, "Hf222–O234": 2.3, "Hf222–O239": 2.31, "Hf228–O247": 2.49}, "broken_bonds_angstrom": {"N97–Ga113": 2.65, "N124–Ga138": 3.0, "N124–Ga139": 4.07, "N124–Ga142": 2.67, "O152–Hf222": 3.69, "O153–Hf222": 5.21, "Hf178–O186": 3.15, "Hf184–O235": 3.12, "Hf226–O233": 3.23, "O240–Hf263": 3.16}}, {"eV_higher": 1.21, "net_spin_moment_mu_B": 1, "new_bonds_angstrom": {"N93–N97": 1.47, "N94–N124": 1.44, "N97–N124": 1.35, "N97–Ga138": 2.0, "Ga139–O153": 2.05, "Ga142–O153": 2.04, "O164–Hf228": 2.41, "Hf184–O186": 2.69, "O193–Hf222": 2.13, "Hf222–O234": 2.33, "Hf222–O239": 2.36, "Hf228–O247": 2.48}, "broken_bonds_angstrom": {"Ga82–N97": 3.75, "N97–Ga113": 3.14, "N97–Ga114": 3.77, "N124–Ga138": 2.85, "N124–Ga139": 2.51, "N124–Ga142": 3.26, "O152–Hf222": 3.69, "O153–Hf222": 4.84, "Hf178–O186": 3.11, "Hf184–O235": 3.14, "Hf226–O233": 3.22, "O240–Hf263": 3.12}}, {"eV_higher": 1.3, "net_spin_moment_mu_B": 1, "new_bonds_angstrom": {"Ga82–N124": 2.07, "N93–Ga138": 2.16, "N94–N124": 1.42, "N97–N124": 1.37, "Ga139–O153": 1.97, "Ga142–O153": 2.0, "O164–Hf228": 2.49, "Hf184–O186": 2.63, "O193–Hf222": 2.13, "Hf222–O234": 2.32, "Hf222–O239": 2.32, "Hf228–O247": 2.52}, "broken_bonds_angstrom": {"Ga82–N97": 2.85, "N94–Ga119": 2.65, "N124–Ga138": 3.71, "N124–Ga139": 4.14, "N124–Ga142": 3.68, "O152–Hf222": 3.68, "O153–Hf222": 5.18, "Hf178–O186": 3.14, "Hf184–O235": 3.12, "Hf226–O233": 3.2, "O240–Hf263": 3.14}}, {"eV_higher": 1.74, "net_spin_moment_mu_B": 1, "new_bonds_angstrom": {"N94–N97": 1.43, "N97–N124": 1.24, "Ga142–O153": 2.12, "O164–Hf228": 2.43, "O193–Hf222": 2.12, "Hf222–O234": 2.32, "Hf222–O239": 2.32, "Hf228–O247": 2.54}, "broken_bonds_angstrom": {"Ga82–N97": 3.42, "N97–Ga113": 3.58, "N97–Ga114": 2.84, "N124–Ga138": 2.92, "O152–Hf222": 3.71, "O153–Hf222": 4.25, "Hf178–O186": 3.09, "Hf184–O235": 3.18, "Hf226–O233": 3.25, "O240–Hf263": 3.11}}, {"eV_higher": 2.33, "net_spin_moment_mu_B": 1, "new_bonds_angstrom": {"N93–N94": 1.46, "N94–N97": 1.45, "N124–Hf204": 2.46}, "broken_bonds_angstrom": {"Ga79–N94": 3.29, "N94–Ga110": 3.66, "N94–Ga119": 3.72}}, {"eV_higher": 2.55, "net_spin_moment_mu_B": 1, "new_bonds_angstrom": {"N94–N97": 1.24, "N124–Hf204": 2.45}, "broken_bonds_angstrom": {"Ga79–N94": 3.36, "N94–Ga110": 3.38, "N94–Ga119": 3.9}}, {"eV_higher": 2.6, "net_spin_moment_mu_B": 1, "new_bonds_angstrom": {"N94–N97": 1.23, "N124–Hf204": 2.45}, "broken_bonds_angstrom": {"Ga82–N97": 3.45, "N97–Ga113": 3.84, "N97–Ga114": 3.37}}, {"eV_higher": 2.72, "net_spin_moment_mu_B": 1, "new_bonds_angstrom": {"N93–N97": 1.37, "N94–N97": 1.35, "N124–Hf204": 2.54}, "broken_bonds_angstrom": {"Ga82–N97": 3.33, "N97–Ga113": 3.48, "N97–Ga114": 3.59}}, {"eV_higher": 2.84, "net_spin_moment_mu_B": 1, "new_bonds_angstrom": {"N94–N97": 1.25, "N124–Hf204": 2.67}, "broken_bonds_angstrom": {"N94–Ga119": 3.42, "N97–Ga113": 3.32}}]}}, {"charge": "+1", "formation_energy_eV": {"HSE06": 5.69, "HISS": 5.78, "r²SCAN": 6.33}, "in_HSE06": {"net_spin_moment_mu_B": 0, "atoms": [{"atom": "N94", "bonds_angstrom": {"Ga110": 1.858, "Ga119": 1.866, "Ga79": 1.877}, "bond_angles_degrees": [109.0, 112.4, 114.4], "iao_charge": -0.92, "iao_charge_in_the_clean_stack": -0.86}, {"atom": "N97", "bonds_angstrom": {"N124": 1.236, "Ga114": 1.938, "Ga82": 2.023}, "bond_angles_degrees": [111.2, 118.4, 129.3], "iao_charge": -0.25, "iao_charge_in_the_clean_stack": -0.85}, {"atom": "N93", "bonds_angstrom": {"Ga108": 1.918, "Ga118": 1.923, "Ga78": 2.032, "Ga138": 2.119}, "bond_angles_degrees": [82.1, 82.5, 102.2, 102.3, 123.1, 169.9], "iao_charge": -0.87, "iao_charge_in_the_clean_stack": -0.85}, {"atom": "N124", "bonds_angstrom": {"N97": 1.236, "Ga113": 1.983, "Ga142": 2.219}, "bond_angles_degrees": [94.7, 104.7, 123.4], "iao_charge": -0.26, "iao_charge_in_the_clean_stack": -0.87}, {"atom": "Ga113", "bonds_angstrom": {"N96": 1.874, "N128": 1.929, "N101": 1.931, "N124": 1.983}, "bond_angles_degrees": [82.0, 105.0, 111.4, 114.2, 118.0, 122.3], "iao_charge": 0.87, "iao_charge_in_the_clean_stack": 0.85}, {"atom": "Ga138", "bonds_angstrom": {"O153": 1.889, "N133": 1.925, "N123": 1.93, "N93": 2.119}, "bond_angles_degrees": [94.2, 95.1, 109.7, 112.3, 119.0, 125.9], "iao_charge": 0.95, "iao_charge_in_the_clean_stack": 0.89}, {"atom": "Ga139", "bonds_angstrom": {"O154": 1.883, "N134": 1.895, "N125": 1.895, "O153": 1.986}, "bond_angles_degrees": [87.2, 101.7, 110.0, 115.6, 117.8, 120.2], "iao_charge": 0.97, "iao_charge_in_the_clean_stack": 0.9}, {"atom": "O152", "bonds_angstrom": {"Ga137": 1.853, "Hf223": 2.034, "Hf238": 2.184}, "bond_angles_degrees": [106.3, 113.1, 133.0], "iao_charge": -0.75, "iao_charge_in_the_clean_stack": -0.79}], "distances_across_the_defect_angstrom": {"N97–N124": 1.24, "N93–N124": 2.86, "N94–N97": 3.14, "N94–N124": 3.38, "N94–N93": 3.39, "N97–N93": 3.49}, "new_bonds_angstrom": {"N93–Ga138": 2.12, "N97–N124": 1.24, "Ga113–N124": 1.98, "Ga139–O153": 1.99, "Ga142–O153": 2.02, "O164–Hf228": 2.51, "Hf184–O186": 2.69, "O193–Hf222": 2.12, "Hf222–O234": 2.31, "Hf222–O239": 2.29, "Hf228–O247": 2.57}, "broken_bonds_angstrom": {"N97–Ga113": 2.59, "N124–Ga138": 3.03, "N124–Ga139": 4.03, "O152–Hf222": 3.7, "O153–Hf222": 5.2, "Hf178–O186": 3.1, "Hf184–O235": 3.08, "Hf226–O233": 3.17, "O240–Hf263": 3.2}, "largest_move_of_a_host_atom_angstrom": {"within 5 Å": 2.41, "beyond": 1.16}, "hirshfeld_spins": {"N97": -0.12, "N124": 0.1, "Ga113": -0.02}, "localised_orbitals": [{"eV": 0.41, "spin": "down", "filling": 1.0, "share_on_the_near_atoms": 0.74, "largest_shares": {"N94": 0.56}}, {"eV": 0.42, "spin": "up", "filling": 1.0, "share_on_the_near_atoms": 0.74, "largest_shares": {"N94": 0.58}}, {"eV": 0.69, "spin": "up", "filling": 1.0, "share_on_the_near_atoms": 0.77, "largest_shares": {"N124": 0.35, "N97": 0.22}}, {"eV": 0.7, "spin": "down", "filling": 1.0, "share_on_the_near_atoms": 0.76, "largest_shares": {"N124": 0.32, "N97": 0.27}}, {"eV": 3.15, "spin": "down", "filling": 0.0, "share_on_the_near_atoms": 0.84, "largest_shares": {"N124": 0.41, "N97": 0.29}}, {"eV": 3.17, "spin": "up", "filling": 0.0, "share_on_the_near_atoms": 0.82, "largest_shares": {"N97": 0.4, "N124": 0.31}}], "included_correction_for_periodic_images_eV": 0.04, "near_atoms_angstrom": {"N124": [1.51, -0.01, 0.24], "N97": [1.63, 0.82, -0.67], "N93": [-0.53, -1.91, -0.38], "N94": [-1.47, 1.34, -0.61], "Ga138": [-0.5, -1.72, 1.73], "O153": [-0.17, -0.13, 2.69], "Ga142": [1.73, 0.49, 2.39], "Ga78": [-0.49, -1.74, -2.4], "Ga79": [-1.38, 1.28, -2.49], "N64": [-0.06, -0.01, -3.17], "Ga110": [-0.96, 3.03, -0.04], "Ga119": [-3.12, 0.76, 0.04], "Ga82": [1.71, 0.52, -2.67], "Ga108": [0.9, -3.14, -0.04], "Ga139": [-1.47, 1.37, 2.58], "Ga118": [-2.38, -2.33, -0.05], "Ga114": [2.14, 2.55, 0.03], "Ga113": [3.16, -1.1, 0.15], "N123": [0.9, -3.03, 1.97], "N125": [-0.92, 3.06, 1.92], "N133": [-2.33, -2.26, 1.98], "N128": [3.09, -0.87, 2.07], "N134": [-3.17, 0.72, 2.05], "N96": [2.64, -2.7, -0.68], "N101": [4.74, -0.29, -0.6], "O154": [-1.22, 1.59, 4.44], "Ga137": [0.5, -4.85, 2.48], "O152": [0.71, -5.08, 4.3], "Hf223": [-1.06, -5.09, 5.32], "Hf238": [1.67, 5.23, 5.51]}}, "change of HSE06's formation energy in a cell of twice the area, eV": 0.01, "higher_forms_without_the_electronic_search": {"HSE06": [{"eV_higher": 0.04, "net_spin_moment_mu_B": 2, "new_bonds_angstrom": {"N93–Ga138": 2.1, "N97–N124": 1.26, "Ga113–N124": 1.95, "Ga139–O153": 1.99, "Ga142–O153": 1.99, "O164–Hf228": 2.56, "Hf184–O186": 2.7, "O193–Hf222": 2.12, "Hf222–O234": 2.3, "Hf222–O239": 2.29, "Hf228–O247": 2.57}, "broken_bonds_angstrom": {"N97–Ga113": 2.61, "N124–Ga138": 3.0, "N124–Ga139": 4.09, "N124–Ga142": 2.56, "O152–Hf222": 3.69, "O153–Hf222": 5.22, "Hf178–O186": 3.1, "Hf184–O235": 3.07, "Hf226–O233": 3.18, "O240–Hf263": 3.17}}], "r²SCAN": [{"eV_higher": 0.26, "net_spin_moment_mu_B": 0, "new_bonds_angstrom": {"Ga82–N124": 2.01, "N93–Ga138": 2.11, "N94–N97": 1.58, "N97–N124": 1.57, "Ga113–N124": 2.03, "Ga114–N124": 1.96, "Ga139–O153": 1.99, "Ga142–O153": 2.0, "O164–Hf228": 2.47, "Hf184–O186": 2.7, "O193–Hf222": 2.13, "Hf222–O234": 2.34, "Hf222–O239": 2.35, "Hf228–O247": 2.52}, "broken_bonds_angstrom": {"Ga82–N97": 3.21, "N97–Ga113": 3.08, "N97–Ga114": 2.67, "N124–Ga138": 3.4, "N124–Ga139": 4.4, "N124–Ga142": 3.22, "O152–Hf222": 3.67, "O153–Hf222": 5.0, "Hf178–O186": 3.08, "Hf184–O235": 3.07, "Hf226–O233": 3.18, "O240–Hf263": 3.11}}, {"eV_higher": 0.7, "net_spin_moment_mu_B": 0, "new_bonds_angstrom": {"N94–N97": 1.43, "N97–N124": 1.25, "Ga142–O153": 2.14, "O164–Hf228": 2.41, "O193–Hf222": 2.12, "Hf222–O234": 2.34, "Hf222–O239": 2.33}, "broken_bonds_angstrom": {"Ga82–N97": 3.28, "N97–Ga113": 3.46, "N97–Ga114": 2.83, "N124–Ga138": 2.87, "O152–Hf222": 3.7, "O153–Hf222": 4.21, "Hf178–O186": 3.09, "Hf184–O235": 3.16, "Hf226–O233": 3.25, "O240–Hf263": 3.12}}, {"eV_higher": 0.77, "net_spin_moment_mu_B": 0, "new_bonds_angstrom": {"N94–N97": 1.39, "N97–N124": 1.26, "Ga142–O153": 1.99, "O164–Hf228": 2.47, "O193–Hf222": 2.13, "Hf222–O234": 2.34, "Hf222–O239": 2.34, "Hf228–O247": 2.55}, "broken_bonds_angstrom": {"Ga82–N97": 3.36, "N97–Ga113": 3.63, "N97–Ga114": 3.17, "N124–Ga142": 2.78, "O152–Hf222": 3.68, "O153–Hf222": 4.14, "Hf178–O186": 3.06, "Hf184–O235": 3.1, "Hf226–O233": 3.26, "O240–Hf263": 3.09}}, {"eV_higher": 1.14, "net_spin_moment_mu_B": 4}, {"eV_higher": 1.25, "net_spin_moment_mu_B": 0, "new_bonds_angstrom": {"N94–N97": 1.24, "N124–Hf204": 2.49}, "broken_bonds_angstrom": {"N94–Ga119": 3.42, "N97–Ga113": 3.31}}, {"eV_higher": 1.3, "net_spin_moment_mu_B": 0, "new_bonds_angstrom": {"N93–N94": 1.36, "N94–N97": 1.36, "N124–Hf204": 2.4}, "broken_bonds_angstrom": {"Ga79–N94": 3.28, "N94–Ga110": 3.47, "N94–Ga119": 3.54}}, {"eV_higher": 2.08, "net_spin_moment_mu_B": 0, "new_bonds_angstrom": {"N124–Hf204": 2.45}}, {"eV_higher": 2.47, "net_spin_moment_mu_B": 4, "new_bonds_angstrom": {"N94–N97": 1.31, "N124–Hf204": 2.43}, "broken_bonds_angstrom": {"Ga82–N97": 3.22, "N97–Ga113": 3.65, "N97–Ga114": 2.96}}, {"eV_higher": 2.84, "net_spin_moment_mu_B": 0, "new_bonds_angstrom": {"N94–N105": 1.67, "N124–Hf204": 2.48}, "broken_bonds_angstrom": {"N105–Ga117": 3.05}}]}}, {"charge": "0", "formation_energy_eV": {"HSE06": 7.47, "HISS": 7.5, "r²SCAN": 7.22}, "in_HSE06": {"net_spin_moment_mu_B": 1, "atoms": [{"atom": "N94", "bonds_angstrom": {"Ga110": 1.934, "Ga119": 1.944, "Ga79": 1.945}, "bond_angles_degrees": [114.0, 115.8, 117.3], "iao_charge": -0.58, "iao_charge_in_the_clean_stack": -0.86}, {"atom": "N97", "bonds_angstrom": {"Ga113": 1.931, "Ga114": 1.935, "Ga82": 1.947}, "bond_angles_degrees": [114.7, 115.9, 116.2], "iao_charge": -0.58, "iao_charge_in_the_clean_stack": -0.85}, {"atom": "N93", "bonds_angstrom": {"Ga108": 1.936, "Ga118": 1.938, "Ga78": 1.954}, "bond_angles_degrees": [113.7, 116.7, 117.0], "iao_charge": -0.58, "iao_charge_in_the_clean_stack": -0.85}, {"atom": "N124", "bonds_angstrom": {"Ga138": 1.862, "Ga139": 1.875, "Ga142": 1.89, "Hf204": 2.52}, "bond_angles_degrees": [89.2, 89.2, 91.9, 115.1, 116.4, 128.5], "iao_charge": -0.93, "iao_charge_in_the_clean_stack": -0.87}], "distances_across_the_defect_angstrom": {"N97–N93": 3.59, "N94–N93": 3.6, "N94–N97": 3.61, "N94–N124": 3.9, "N93–N124": 3.91, "N97–N124": 4.0}, "new_bonds_angstrom": {"N124–Hf204": 2.52}, "largest_move_of_a_host_atom_angstrom": {"within 5 Å": 0.65, "beyond": 0.15}, "hirshfeld_spins": {"N93": 0.77, "N94": 0.76, "N97": -0.76}, "hyperfine_couplings_MHz": [{"atom": "N93", "isotope": "N-14", "isotropic": 32.9, "principal_values": [-6.4, -6.2, 111.4]}, {"atom": "N94", "isotope": "N-14", "isotropic": 32.8, "principal_values": [-6.4, -6.0, 110.9]}, {"atom": "N97", "isotope": "N-14", "isotropic": -32.0, "principal_values": [-109.8, 6.7, 7.1]}, {"atom": "N103", "isotope": "N-14", "isotropic": 5.7, "principal_values": [3.2, 3.5, 10.4]}], "localised_orbitals": [{"eV": -0.49, "spin": "down", "filling": 1.0, "share_on_the_near_atoms": 0.38, "largest_shares": {"N124": 0.32}}, {"eV": 1.51, "spin": "down", "filling": 0.0, "share_on_the_near_atoms": 0.83, "largest_shares": {"N93": 0.39, "N94": 0.3}}, {"eV": 1.74, "spin": "up", "filling": 0.0, "share_on_the_near_atoms": 0.83, "largest_shares": {"N97": 0.7}}, {"eV": 1.99, "spin": "down", "filling": 0.0, "share_on_the_near_atoms": 0.83, "largest_shares": {"N94": 0.41, "N93": 0.32}}], "included_correction_for_periodic_images_eV": -0.01, "near_atoms_angstrom": {"N97": [1.97, 0.56, -0.75], "N94": [-1.53, 1.42, -0.72], "N93": [-0.52, -2.04, -0.72], "N124": [-0.12, -0.04, 2.61], "Ga142": [1.69, 0.52, 2.65], "Ga113": [3.08, -0.82, 0.03], "Ga114": [2.2, 2.32, 0.02], "Ga110": [-0.89, 3.09, -0.01], "Ga118": [-2.27, -2.28, 0.07], "Ga79": [-1.34, 1.25, -2.65], "Ga139": [-1.41, 1.32, 2.59], "Ga138": [-0.38, -1.88, 2.6], "Ga82": [1.75, 0.5, -2.68], "N64": [-0.02, -0.02, -3.25], "Ga78": [-0.46, -1.81, -2.66], "Ga108": [0.93, -3.12, -0.02], "Ga119": [-3.17, 0.73, 0.07], "Hf204": [-0.25, -0.07, 5.13]}}, "change of HSE06's formation energy in a cell of twice the area, eV": -0.02, "higher_forms_without_the_electronic_search": {"r²SCAN": [{"eV_higher": 0.9, "net_spin_moment_mu_B": 1, "new_bonds_angstrom": {"N93–Ga138": 2.1, "N97–N124": 1.35, "Ga113–N124": 1.89, "Ga139–O153": 1.97, "Ga142–O153": 2.07, "O164–Hf228": 2.51, "Hf184–O186": 2.7, "O193–Hf222": 2.13, "Hf222–O234": 2.32, "Hf222–O239": 2.32, "Hf228–O247": 2.5}, "broken_bonds_angstrom": {"N97–Ga113": 2.57, "N124–Ga138": 2.87, "N124–Ga139": 3.98, "O152–Hf222": 3.68, "O153–Hf222": 5.17, "Hf178–O186": 3.09, "Hf184–O235": 3.1, "Hf226–O233": 3.25, "O240–Hf263": 3.16}}, {"eV_higher": 1.13, "net_spin_moment_mu_B": 1, "new_bonds_angstrom": {"N93–N97": 1.47, "N94–N97": 1.46, "N124–Hf204": 2.36}, "broken_bonds_angstrom": {"Ga82–N97": 3.23, "N97–Ga113": 3.33, "N97–Ga114": 3.43}}, {"eV_higher": 1.18, "net_spin_moment_mu_B": 1, "new_bonds_angstrom": {"N93–N94": 1.46, "N93–N97": 1.47, "N124–Hf204": 2.35}, "broken_bonds_angstrom": {"Ga78–N93": 3.26, "N93–Ga108": 3.38, "N93–Ga118": 3.42}}, {"eV_higher": 1.27, "net_spin_moment_mu_B": 1, "new_bonds_angstrom": {"N94–N97": 1.44, "N97–N124": 1.41, "O164–Hf228": 2.41, "O193–Hf222": 2.1, "Hf222–O234": 2.49, "Hf222–O239": 2.31}, "broken_bonds_angstrom": {"Ga82–N97": 3.34, "N97–Ga113": 3.38, "N97–Ga114": 2.69, "O152–Hf222": 3.66, "O153–Hf222": 3.89, "Hf222–O235": 2.86, "Hf226–O233": 3.28, "O240–Hf263": 2.88}}, {"eV_higher": 3.21, "net_spin_moment_mu_B": 3, "new_bonds_angstrom": {"N93–N94": 1.46, "N94–N97": 1.44, "N124–Hf204": 2.4}, "broken_bonds_angstrom": {"Ga79–N94": 3.11, "N94–Ga110": 3.39, "N94–Ga119": 3.52}}]}}, {"charge": "−1", "formation_energy_eV": {"HSE06": 8.47, "HISS": 9.03, "r²SCAN": 7.64}, "in_HSE06": {"net_spin_moment_mu_B": 2, "atoms": [{"atom": "N94", "bonds_angstrom": {"Ga110": 1.928, "Ga79": 1.935, "Ga119": 1.935}, "bond_angles_degrees": [114.2, 116.3, 117.0], "iao_charge": -0.59, "iao_charge_in_the_clean_stack": -0.86}, {"atom": "N97", "bonds_angstrom": {"Ga113": 1.922, "Ga114": 1.927, "Ga82": 1.937}, "bond_angles_degrees": [115.2, 116.1, 116.2], "iao_charge": -0.59, "iao_charge_in_the_clean_stack": -0.85}, {"atom": "N93", "bonds_angstrom": {"Ga108": 1.875, "Ga118": 1.875, "Ga78": 1.884}, "bond_angles_degrees": [109.8, 112.1, 112.9], "iao_charge": -0.89, "iao_charge_in_the_clean_stack": -0.85}, {"atom": "N124", "bonds_angstrom": {"Ga138": 1.864, "Ga139": 1.874, "Ga142": 1.891, "Hf204": 2.419}, "bond_angles_degrees": [91.8, 92.6, 94.3, 114.7, 116.5, 128.0], "iao_charge": -0.93, "iao_charge_in_the_clean_stack": -0.87}], "distances_across_the_defect_angstrom": {"N97–N93": 3.43, "N94–N93": 3.44, "N94–N97": 3.6, "N93–N124": 3.84, "N94–N124": 3.97, "N97–N124": 4.07}, "new_bonds_angstrom": {"N124–Hf204": 2.42}, "largest_move_of_a_host_atom_angstrom": {"within 5 Å": 0.73, "beyond": 0.17}, "hirshfeld_spins": {"N97": 0.74, "N94": 0.74}, "hyperfine_couplings_MHz": [{"atom": "N97", "isotope": "N-14", "isotropic": 18.0, "principal_values": [-1.3, -1.1, 56.5]}, {"atom": "N94", "isotope": "N-14", "isotropic": 17.9, "principal_values": [-1.3, -1.2, 56.1]}, {"atom": "N93", "isotope": "N-14", "isotropic": 7.9, "principal_values": [5.2, 5.5, 13.1]}, {"atom": "N102", "isotope": "N-14", "isotropic": 2.9, "principal_values": [1.8, 1.9, 4.9]}], "localised_orbitals": [{"eV": 0.29, "spin": "up", "filling": 1.0, "share_on_the_near_atoms": 0.67, "largest_shares": {"N93": 0.53}}, {"eV": 0.52, "spin": "down", "filling": 1.0, "share_on_the_near_atoms": 0.75, "largest_shares": {"N93": 0.54}}, {"eV": 1.99, "spin": "down", "filling": 0.0, "share_on_the_near_atoms": 0.83, "largest_shares": {"N97": 0.34, "N94": 0.3, "N93": 0.08}}, {"eV": 2.37, "spin": "down", "filling": 0.0, "share_on_the_near_atoms": 0.83, "largest_shares": {"N94": 0.38, "N97": 0.34}}], "included_correction_for_periodic_images_eV": 0.08, "near_atoms_angstrom": {"N93": [-0.47, -1.86, -0.66], "N97": [1.97, 0.55, -0.75], "N94": [-1.53, 1.41, -0.72], "N124": [-0.12, -0.03, 2.7], "Ga118": [-2.17, -2.26, 0.02], "Ga78": [-0.46, -1.8, -2.55], "Ga108": [0.85, -3.05, -0.06], "Ga113": [3.07, -0.83, 0.02], "Ga114": [2.2, 2.31, 0.02], "Ga142": [1.68, 0.51, 2.66], "Ga138": [-0.38, -1.87, 2.57], "Ga110": [-0.88, 3.08, -0.01], "Ga79": [-1.34, 1.24, -2.64], "Ga82": [1.74, 0.49, -2.67], "Ga139": [-1.41, 1.32, 2.59], "Ga119": [-3.16, 0.72, 0.06], "N64": [-0.02, -0.02, -3.26], "Hf204": [-0.25, -0.07, 5.11]}}, "change of HSE06's formation energy in a cell of twice the area, eV": -0.01, "higher_forms_without_the_electronic_search": {"r²SCAN": [{"eV_higher": 0.66, "net_spin_moment_mu_B": 0, "new_bonds_angstrom": {"N124–Hf204": 2.41}}]}}, {"charge": "−2", "formation_energy_eV": {"HSE06": 10.01, "HISS": 11.05, "r²SCAN": 8.71}, "in_HSE06": {"net_spin_moment_mu_B": 1, "atoms": [{"atom": "N94", "bonds_angstrom": {"Ga110": 1.923, "Ga79": 1.931, "Ga119": 1.931}, "bond_angles_degrees": [114.0, 117.2, 117.3], "iao_charge": -0.58, "iao_charge_in_the_clean_stack": -0.86}, {"atom": "N97", "bonds_angstrom": {"Ga114": 1.852, "Ga113": 1.856, "Ga82": 1.866}, "bond_angles_degrees": [111.7, 112.4, 112.9], "iao_charge": -0.91, "iao_charge_in_the_clean_stack": -0.85}, {"atom": "N93", "bonds_angstrom": {"Ga118": 1.851, "Ga108": 1.86, "Ga78": 1.871}, "bond_angles_degrees": [110.1, 113.5, 115.1], "iao_charge": -0.91, "iao_charge_in_the_clean_stack": -0.85}, {"atom": "N124", "bonds_angstrom": {"Ga138": 1.862, "Ga139": 1.873, "Ga142": 1.895, "Hf204": 2.38}, "bond_angles_degrees": [92.9, 94.1, 95.9, 114.5, 115.9, 127.9], "iao_charge": -0.92, "iao_charge_in_the_clean_stack": -0.87}], "distances_across_the_defect_angstrom": {"N97–N93": 3.38, "N94–N97": 3.48, "N94–N93": 3.49, "N93–N124": 3.89, "N97–N124": 3.97, "N94–N124": 3.99}, "new_bonds_angstrom": {"N124–Hf204": 2.38}, "largest_move_of_a_host_atom_angstrom": {"within 5 Å": 0.75, "beyond": 0.19}, "hirshfeld_spins": {"N94": 0.74}, "hyperfine_couplings_MHz": [{"atom": "N94", "isotope": "N-14", "isotropic": 37.0, "principal_values": [-1.6, -1.6, 114.1]}, {"atom": "Ga110", "isotope": "Ga-69", "isotropic": -104.6, "principal_values": [-106.4, -105.0, -102.4]}, {"atom": "Ga119", "isotope": "Ga-69", "isotropic": -103.8, "principal_values": [-105.2, -104.3, -101.8]}, {"atom": "N105", "isotope": "N-14", "isotropic": 5.0, "principal_values": [2.6, 2.7, 9.7]}], "localised_orbitals": [{"eV": 0.69, "spin": "down", "filling": 1.0, "share_on_the_near_atoms": 0.72, "largest_shares": {"N93": 0.29, "N97": 0.26}}, {"eV": 0.7, "spin": "up", "filling": 1.0, "share_on_the_near_atoms": 0.69, "largest_shares": {"N93": 0.29, "N97": 0.27}}, {"eV": 1.08, "spin": "up", "filling": 1.0, "share_on_the_near_atoms": 0.78, "largest_shares": {"N97": 0.35, "N93": 0.32}}, {"eV": 1.18, "spin": "down", "filling": 1.0, "share_on_the_near_atoms": 0.79, "largest_shares": {"N97": 0.35, "N93": 0.32}}, {"eV": 2.57, "spin": "down", "filling": 0.0, "share_on_the_near_atoms": 0.82, "largest_shares": {"N94": 0.68}}], "included_correction_for_periodic_images_eV": 0.35, "near_atoms_angstrom": {"N97": [1.83, 0.54, -0.68], "N93": [-0.5, -1.91, -0.67], "N94": [-1.54, 1.42, -0.72], "N124": [-0.13, -0.03, 2.72], "Ga113": [3.0, -0.75, -0.02], "Ga82": [1.74, 0.49, -2.55], "Ga114": [2.19, 2.23, -0.02], "Ga78": [-0.46, -1.79, -2.53], "Ga118": [-2.18, -2.28, 0.01], "Ga142": [1.68, 0.52, 2.62], "Ga108": [0.85, -3.04, -0.07], "Ga138": [-0.39, -1.87, 2.55], "Ga79": [-1.32, 1.23, -2.63], "Ga110": [-0.87, 3.08, -0.02], "Ga139": [-1.41, 1.33, 2.58], "Ga119": [-3.16, 0.71, 0.06], "N64": [-0.02, -0.03, -3.26], "Hf204": [-0.24, -0.07, 5.1]}}, "change of HSE06's formation energy in a cell of twice the area, eV": 0.02, "higher_forms_without_the_electronic_search": {"r²SCAN": [{"eV_higher": 0.05, "net_spin_moment_mu_B": 1, "new_bonds_angstrom": {"N124–Hf204": 2.38}}]}}, {"charge": "−3", "formation_energy_eV": {"HSE06": 12.02, "HISS": 13.55, "r²SCAN": 10.25}, "in_HSE06": {"net_spin_moment_mu_B": 0, "atoms": [{"atom": "N94", "bonds_angstrom": {"Ga110": 1.846, "Ga119": 1.851, "Ga79": 1.856}, "bond_angles_degrees": [111.5, 114.3, 115.6], "iao_charge": -0.92, "iao_charge_in_the_clean_stack": -0.86}, {"atom": "N97", "bonds_angstrom": {"Ga113": 1.841, "Ga114": 1.845, "Ga82": 1.858}, "bond_angles_degrees": [112.9, 113.2, 114.2], "iao_charge": -0.92, "iao_charge_in_the_clean_stack": -0.85}, {"atom": "N93", "bonds_angstrom": {"Ga118": 1.845, "Ga108": 1.845, "Ga78": 1.863}, "bond_angles_degrees": [111.4, 113.4, 117.0], "iao_charge": -0.92, "iao_charge_in_the_clean_stack": -0.85}, {"atom": "N124", "bonds_angstrom": {"Ga138": 1.861, "Ga139": 1.878, "Ga142": 1.894, "Hf204": 2.351}, "bond_angles_degrees": [94.4, 95.2, 96.9, 114.4, 115.6, 127.3], "iao_charge": -0.92, "iao_charge_in_the_clean_stack": -0.87}], "distances_across_the_defect_angstrom": {"N97–N93": 3.42, "N94–N97": 3.45, "N94–N93": 3.46, "N94–N124": 3.92, "N93–N124": 3.93, "N97–N124": 4.01}, "new_bonds_angstrom": {"N124–Hf204": 2.35}, "largest_move_of_a_host_atom_angstrom": {"within 5 Å": 0.77, "beyond": 0.2}, "localised_orbitals": [{"eV": 0.93, "spin": "both", "filling": 1.0, "share_on_the_near_atoms": 0.72, "largest_shares": {"N93": 0.21, "N97": 0.2, "N94": 0.19}}, {"eV": 1.5, "spin": "both", "filling": 1.0, "share_on_the_near_atoms": 0.8, "largest_shares": {"N93": 0.33, "N97": 0.26, "N94": 0.11}}, {"eV": 1.63, "spin": "both", "filling": 1.0, "share_on_the_near_atoms": 0.77, "largest_shares": {"N94": 0.36, "N97": 0.2, "N93": 0.1}}], "included_correction_for_periodic_images_eV": 0.79, "near_atoms_angstrom": {"N97": [1.88, 0.53, -0.69], "N94": [-1.47, 1.36, -0.67], "N93": [-0.48, -1.95, -0.67], "N124": [-0.12, -0.04, 2.74], "Ga79": [-1.32, 1.23, -2.51], "Ga82": [1.73, 0.49, -2.54], "Ga114": [2.18, 2.22, -0.02], "Ga113": [3.02, -0.76, -0.02], "Ga78": [-0.45, -1.78, -2.53], "Ga118": [-2.17, -2.25, 0.01], "Ga110": [-0.9, 3.0, -0.05], "Ga142": [1.69, 0.52, 2.61], "Ga138": [-0.38, -1.87, 2.53], "Ga119": [-3.08, 0.76, 0.02], "Ga108": [0.87, -3.06, -0.07], "Ga139": [-1.4, 1.32, 2.54], "N64": [-0.02, -0.02, -3.26], "Hf204": [-0.24, -0.07, 5.08]}}, "change of HSE06's formation energy in a cell of twice the area, eV": -0.03, "higher_forms_without_the_electronic_search": {"r²SCAN": [{"eV_higher": 1.0, "net_spin_moment_mu_B": 0, "new_bonds_angstrom": {"Ga82–N93": 1.96, "Ga82–N94": 1.95, "N97–Ga142": 2.08, "N124–Hf204": 2.42}, "broken_bonds_angstrom": {"N68–Ga82": 3.91, "N69–Ga82": 3.91, "Ga142–O157": 2.89}}, {"eV_higher": 1.15, "net_spin_moment_mu_B": 0, "new_bonds_angstrom": {"Ga79–N93": 1.96, "Ga79–N97": 1.96, "N124–Hf204": 2.38}, "broken_bonds_angstrom": {"N65–Ga79": 3.91, "N74–Ga79": 3.92}}]}}], "to_add_to_HSE06's_formation_energies_eV": {"with Ga from GaN that is in equilibrium with the element N": -1.12}, "agreement_of_the_functionals": {"formation_energies_of_one_sign": "8 of 8"}, "run_times": ["r²SCAN relaxation in our DFT code (263 atoms): 176 s on 16 vCPUs (AMD EPYC).", "search of the defect's forms with the learned potential PET-MAD, 2 runs (262 atoms): 293 to 400 s each on 16 vCPUs (AMD EPYC).", "r²SCAN single point with a search for lower states in our DFT code (263 atoms): 182 s on 32 vCPUs (AMD EPYC).", "r²SCAN rough single points on the proposed forms in our DFT code, 4 runs (262 atoms): 276 to 397 s each on 16 vCPUs (AMD EPYC 9755).", "r²SCAN relaxation in our DFT code, 82 runs (262 to 263 atoms): 10 to 42 s each on one H100.", "relaxations with a learned potential, and not DFT, 16 runs (262 atoms): 7 to 31 s each on one shared H100.", "r²SCAN single point with a search for lower states in our DFT code, 12 runs (262 atoms): 17 to 43 s each on one H100.", "HSE06 relaxation in our DFT code, 2 runs (263 to 526 atoms): 33 to 49 s each on one H200.", "HSE06 single point with a search for lower states in our DFT code (263 atoms): 1,140 s on 32 vCPUs (AMD EPYC).", "HSE06 relaxation in our DFT code, 19 runs (262 to 525 atoms): 22 to 174 s each on one H100.", "HSE06 single point with a search for lower states in our DFT code, 20 runs (262 atoms): 53 to 224 s each on one H100.", "HISS single point with a search for lower states in our DFT code, 8 runs (262 atoms): 74 to 128 s each on one H100.", "HISS single point with a search for lower states in our DFT code (263 atoms): 1,463 s on 32 vCPUs (AMD EPYC).", "TASK single point with a search for lower states in our DFT code, 8 runs (262 atoms): 18 to 36 s each on one H100.", "TASK single point with a search for lower states in our DFT code (263 atoms): 170 s on 32 vCPUs (AMD EPYC)."]}